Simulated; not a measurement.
{"formula": "LiYF4", "space_group": "I4_1/a", "property": "sound speeds, the Debye temperature, and rough estimates of the thermal conductivity", "method": {"name": "Christoffel's equation for sound, starting from the crystal as relaxed in PBEsol", "program": "dft", "run_in": "PBEsol", "by_quantity": ["Debye temperature, longitudinal speed of sound, transverse speed of sound: PBEsol, from the elastic constants"], "in_general": "The elastic constants, from strained cells in the ground state's own method, give the speeds and the Debye temperature. Cahill's model gives the conductivity of a glass, and Slack's formula a rough one for the crystal, with no scattering calculated and the anharmonicity guessed from Poisson's ratio. In our test on 51 measured crystals, with r²SCAN's elastic constants, Slack's was typically off by a factor of 2.6, either way. The ground state's own program gives the stresses. Our own scripts fit the elastic constants to them, and apply the published formulas."}, "structure": {"origin_choice": 2, "cell": {"a": 5.162, "c": 10.668}, "sites": [["Li", "4a", 0, 0.25, 0.125], ["Y", "4b", 0, 0.25, 0.625], ["F", "16f", 0.1654, 0.0317, 0.7938]], "relaxed_in": "PBEsol", "starting_structure": "a measured one from the Crystallography Open Database"}, "values": {"longitudinal_sound_speed_of_a_polycrystal_in_km/s": 5.64, "shear_sound_speed_of_a_polycrystal_in_km/s": 2.85, "Debye_mean_of_the_sound_speeds_in_km/s": 3.16, "highest_sound_speed_in_any_direction_in_km/s": 6.39, "lowest_sound_speed_in_any_direction_in_km/s": 1.94, "acoustic_impedance_of_a_polycrystal_in_MRayl": 22.6, "Debye_temperature_from_the_elastic_constants_in_K": 413, "least_lattice_thermal_conductivity_at_300_K_by_Cahill's_model_in_W/(m_K)": 1.05, "lattice_thermal_conductivity_at_300_K_by_Slack's_formula_in_W/(m_K)": 2.3}, "notes_on_the_results": {"notes": ["Sound, from the elastic constants by the DFT code's PBEsol: in a polycrystal 5.64 km/s lengthwise and 2.85 in shear, from a bulk modulus of 84.3 GPa, a shear modulus of 32.6 GPa and a density of 4.02 g/cm³. Its acoustic impedance is 22.6 MRayl.", "The three waves' speeds in km/s are 5.55, 3.10 and 2.27 along a; 6.39, 3.10 and 3.10 along c. Over all directions they range from 1.94 to 6.39.", "Debye temperature: 413 K, from a mean speed of 3.16 km/s, which is over the single crystal's directions and weights the slowest waves most.", "Cahill's model gives 1.05 W/(m K) at 300 K for the conductivity that its lattice would have as a glass, which is roughly the least that it could have.", "Slack's formula gives 2.3 W/(m K) at 300 K, for 12 atoms in the primitive cell and a Grüneisen parameter of 1.97, which is only guessed from Poisson's ratio, 0.33. No scattering of phonons was calculated."]}, "run_times": {"this_calculation": ["PBEsol relaxation in a fixed cell for the elastic constants, 3 runs (12 atoms, 128 k-points): from 5 s (1 step) to 23 s (6 steps) on 4 vCPUs (AMD EPYC), summing to 47 s.", "PBEsol relaxation in a fixed cell for the elastic constants, 2 runs (12 atoms, 128 k-points): 8 s (6 steps) and 16 s (5 steps) on 16 vCPUs (AMD EPYC).", "Together these used 9.5 vCPU-minutes."]}}